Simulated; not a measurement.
{"material": "In(101) on MgF₂(110) (rutile structure)", "family": "metal films on oxides and halides", "design": {"metal": "In(101)", "substrate": "MgF2(110)"}, "interface": "In(101) on MgF₂(110) (rutile structure)", "metal_structure": "body-centred tetragonal", "model": "A clean film on a clean face, at 0 K. It is strained to a common cell with at least six of its atoms to a layer, and never to a smaller one or a multiple of that, even where the two lattices match, so it usually meets the face at many different sites. The work of adhesion is the work to part them, or twice the metal's surface energy if that is less. The contact angle follows from it by the Young–Dupré equation.", "method": "r²SCAN+rVV10 with PAW at 450 eV, in the DFT code. The learned potential PET-MAD searched for the face's reconstruction and the film's placing, and DFT relaxed the lowest that it found, with the ceramic's lower half held and the film's outer layers rigid. There is no dipole correction. Each material's crystal and surface energy, and an insulator's band edges, were calculated once beforehand, and aren't among this design's timed runs.", "check_against_measurements": {"summary": "The work of adhesion was compared with published wetting, mostly read at second hand (Harding 1970, Ogino 1973, Li 1992, Gladkikh 2015, and others). Nearly all is of liquid drops, whose works were divided by 0.78, the median ratio of the liquids' measured tensions to the calculated surface energies. On 46 pairs, changes were 0.73 J/m² off, against 0.84 for predicting none, but changes of substrate alone were no better than predicting none, and Fe, Co and Ni on silica came out about 1 J/m² too low. So the least change is supported only for a change of metal. A single contact angle, fitted to all pairs, does better, at 0.60. Pairs that reacted in the laboratory were left out, though some are allowed here, such as Ti on MgO. The angle was not scored, and the height and the barrier are unchecked. Three pairs that were found later, on Y₂O₃ and BaTiO₃, were missed by 0.4 to 0.6 J/m², and leave those figures nearly as they are. Only 16 of the listed crystals were compared, so the rest are unchecked, as are films of Sb, Bi and compounds.", "properties": {"work of adhesion": {"bar": "missed, with an error in a change of 0.73 J/m² where at most 0.45 was allowed, and 73% of signs right where 80% were needed", "least_change_taken_as_resolved": "0.8 J/m²"}}, "failed": {"a work of adhesion's change between two substrates": "an error in a change of 0.68 J/m², against a bar of 0.45 and 0.60 for predicting no change"}}, "known_limit": "The work to part is the strained film's, while the metal's surface energy is the unstrained one. The contact angle, the cap on the work of adhesion and any interface energy therefore mix the two, and may be biased where the strain changes the film's area by over 5%, as it does in this cell. The size of that bias wasn't calculated.", "work_of_adhesion_J_per_m2": 0.4, "work_to_part_J_per_m2": 0.4, "work_to_part_before_sides_relax_J_per_m2": 0.46, "work_to_part_by_PET_MAD_J_per_m2": 0.22, "contact_angle_degrees": 103, "metal_surface_energy_J_per_m2": 0.52, "ceramic_surface_energy_mean_of_both_faces_J_per_m2": 0.91, "first_layer_above_highest_ceramic_atom_angstrom": 2.46, "first_layer_to_nearest_ceramic_atom": {"In–F": {"least_angstrom": 2.54, "mean_angstrom": 3.13}, "In–Mg": {"least_angstrom": 3.8, "mean_angstrom": 4.0}}, "area_angstrom2": 98.9, "film_principal_strains": [0.0058, -0.0588], "angle_as_laid_between_film_shortest_in_plane_bond_and_face_shortest_repeat_degrees": 50.8, "k_mesh": [3, 3, 1], "electron_barrier_with_HSE06_edges_eV": 2.47, "ceramic_HSE06_gap_on_its_mesh_eV": 9.54, "barrier_range_over_the_middle_atoms_eV": 1.17, "barrier_definition": "The bulk's HSE06 conduction edge, lined up on the electrostatic potential at the slab's middle atoms, less the slab's r²SCAN+rVV10 Fermi level. The range is the span of those atoms' line-ups. That span is between single sites of a thin, relaxed slab, and isn't the mean's error. In 101 test designs the innermost atoms alone moved the mean by at most about 0.25 eV.", "bulk_HSE06_and_r2SCAN_edges_seconds_on_16_CPUs": 7, "structure_relaxed_by_PET_MAD": {"cell_angstrom": [[-6.511, -6.076, 0.0], [6.511, -9.115, 0.0], [0.0, 0.0, 31.227]], "elements": ["F", "F", "F", "F", "F", "Mg", "Mg", "Mg", "Mg", "Mg", "Mg", "Mg", "Mg", "Mg", "Mg", "F", "F", "F", "F", "F", "F", "F", "F", "F", "F", "F", "F", "F", "F", "F", "F", "F", "F", "F", "F", "Mg", "Mg", "Mg", "Mg", "Mg", "Mg", "Mg", "Mg", "Mg", "Mg", "F", "F", "F", "F", "F", "F", "F", "F", "F", "F", "F", "F", "F", "F", "F", "F", "F", "F", "F", "F", "Mg", "Mg", "Mg", "Mg", "Mg", "Mg", "Mg", "Mg", "Mg", "Mg", "F", "F", "F", "F", "F", "F", "F", "F", "F", "F", "F", "F", "F", "F", "F", "In", "In", "In", "In", "In", "In", "In", "In", "In", "In", "In", "In", "In", "In", "In", "In", "In", "In", "In", "In", "In", "In", "In", "In", "In", "In", "In", "In", "In", "In", "In", "In", "In", "In", "In", "In", "In", "In", "In", "In", "In", "In", "In", "In"], "positions_angstrom": [[3.257, -6.081, 5.5], [-3.255, -9.119, 5.5], [-3.255, -6.081, 5.5], [-3.255, -3.042, 5.5], [3.257, -9.119, 5.5], [3.258, -4.561, 6.635], [-3.253, -7.6, 6.635], [-3.253, -4.561, 6.635], [3.258, -10.638, 6.635], [3.258, -7.6, 6.635], [0.003, -12.156, 6.85], [0.003, -9.118, 6.85], [0.003, -6.079, 6.85], [0.003, -3.041, 6.85], [-6.509, -6.079, 6.85], [1.23, -4.56, 6.673], [-5.281, -7.598, 6.673], [1.23, -13.675, 6.673], [1.23, -10.637, 6.673], [1.23, -7.598, 6.673], [-1.224, -10.637, 6.669], [-1.224, -7.598, 6.669], [-1.224, -4.56, 6.669], [-1.224, -1.522, 6.669], [5.287, -7.598, 6.669], [3.258, -6.079, 8.052], [-3.253, -9.117, 8.052], [-3.253, -6.079, 8.052], [-3.253, -3.04, 8.052], [3.258, -9.117, 8.052], [0.001, -12.153, 8.766], [0.001, -9.115, 8.766], [0.001, -6.077, 8.766], [0.001, -3.039, 8.766], [-6.511, -6.077, 8.766], [-0.0, -10.634, 10.04], [-0.0, -7.596, 10.04], [-0.0, -4.557, 10.04], [-0.0, -1.519, 10.04], [-0.0, -13.672, 10.04], [3.256, -6.076, 10.04], [-3.256, -9.115, 10.04], [-3.256, -6.076, 10.04], [-3.256, -3.038, 10.04], [3.256, -9.115, 10.04], [-1.971, -10.634, 10.04], [-1.971, -7.596, 10.04], [-1.971, -4.557, 10.04], [4.54, -10.634, 10.04], [4.54, -7.596, 10.04], [1.971, -4.557, 10.04], [-4.54, -7.596, 10.04], [-4.54, -4.557, 10.04], [1.971, -10.634, 10.04], [1.971, -7.596, 10.04], [-0.002, -12.154, 11.342], [-0.004, -9.113, 11.343], [-0.008, -6.074, 11.343], [-0.006, -3.041, 11.344], [0.0, -0.002, 11.343], [3.263, -6.069, 12.06], [-3.25, -9.111, 12.052], [-3.245, -6.075, 12.057], [-3.243, -3.044, 12.063], [3.266, -9.113, 12.061], [-3.242, -10.622, 13.406], [-3.25, -7.595, 13.399], [-3.255, -4.562, 13.408], [3.259, -10.632, 13.398], [3.265, -7.588, 13.399], [0.006, -12.151, 13.25], [0.008, -9.11, 13.252], [0.007, -6.072, 13.25], [0.006, -3.038, 13.253], [-6.506, -6.078, 13.252], [1.248, -4.557, 13.442], [-5.273, -7.6, 13.454], [1.239, -13.671, 13.451], [1.248, -10.629, 13.435], [1.251, -7.589, 13.432], [-1.224, -10.631, 13.461], [-1.224, -7.588, 13.469], [-1.229, -4.555, 13.487], [-1.238, -1.521, 13.45], [5.278, -7.598, 13.449], [3.287, -6.07, 14.613], [-3.228, -9.106, 14.603], [-3.287, -6.082, 14.606], [-3.281, -3.036, 14.615], [3.252, -9.11, 14.614], [4.381, -17.751, 17.241], [3.769, -21.06, 17.18], [2.194, -15.611, 17.138], [1.464, -19.061, 17.37], [0.809, -22.467, 17.388], [6.777, -19.673, 17.334], [-0.252, -13.765, 17.317], [-0.783, -17.009, 17.324], [-1.424, -20.396, 17.431], [3.266, -24.279, 17.184], [2.783, -12.308, 17.155], [4.869, -19.761, 20.112], [4.304, -23.042, 20.109], [2.544, -17.762, 20.089], [1.932, -21.12, 20.105], [1.345, -24.432, 20.088], [0.79, -12.503, 20.056], [0.209, -15.788, 20.062], [-0.408, -19.134, 20.133], [5.464, -16.445, 20.129], [-2.772, -17.21, 20.099], [3.133, -14.455, 20.1], [5.43, -19.099, 23.028], [4.838, -22.414, 23.028], [3.062, -17.166, 23.028], [2.47, -20.48, 23.028], [1.878, -23.795, 23.028], [1.286, -11.918, 23.028], [0.694, -15.233, 23.028], [0.102, -18.547, 23.028], [-0.49, -21.861, 23.028], [-2.266, -16.614, 23.028], [-2.858, -19.928, 23.028], [3.539, -19.067, 25.727], [2.947, -22.382, 25.727], [1.171, -17.134, 25.727], [0.579, -20.448, 25.727], [-0.013, -23.763, 25.727], [5.906, -21.001, 25.727], [-1.197, -15.2, 25.727], [-1.789, -18.515, 25.727], [4.131, -15.753, 25.727], [2.355, -25.696, 25.727], [1.763, -13.82, 25.727]]}, "structure_relaxed_by_DFT": {"cell_angstrom": [[-6.511, -6.076, 0.0], [6.511, -9.115, 0.0], [0.0, 0.0, 31.227]], "elements": ["F", "F", "F", "F", "F", "Mg", "Mg", "Mg", "Mg", "Mg", "Mg", "Mg", "Mg", "Mg", "Mg", "F", "F", "F", "F", "F", "F", "F", "F", "F", "F", "F", "F", "F", "F", "F", "F", "F", "F", "F", "F", "Mg", "Mg", "Mg", "Mg", "Mg", "Mg", "Mg", "Mg", "Mg", "Mg", "F", "F", "F", "F", "F", "F", "F", "F", "F", "F", "F", "F", "F", "F", "F", "F", "F", "F", "F", "F", "Mg", "Mg", "Mg", "Mg", "Mg", "Mg", "Mg", "Mg", "Mg", "Mg", "F", "F", "F", "F", "F", "F", "F", "F", "F", "F", "F", "F", "F", "F", "F", "In", "In", "In", "In", "In", "In", "In", "In", "In", "In", "In", "In", "In", "In", "In", "In", "In", "In", "In", "In", "In", "In", "In", "In", "In", "In", "In", "In", "In", "In", "In", "In", "In", "In", "In", "In", "In", "In", "In", "In", "In", "In", "In", "In"], "positions_angstrom": [[3.257, -6.081, 5.5], [-3.255, -9.119, 5.5], [-3.255, -6.081, 5.5], [-3.255, -3.042, 5.5], [3.257, -9.119, 5.5], [3.258, -4.561, 6.635], [-3.253, -7.6, 6.635], [-3.253, -4.561, 6.635], [3.258, -10.638, 6.635], [3.258, -7.6, 6.635], [0.003, -12.156, 6.85], [0.003, -9.118, 6.85], [0.003, -6.079, 6.85], [0.003, -3.041, 6.85], [-6.509, -6.079, 6.85], [1.23, -4.56, 6.673], [-5.281, -7.598, 6.673], [1.23, -13.675, 6.673], [1.23, -10.637, 6.673], [1.23, -7.598, 6.673], [-1.224, -10.637, 6.669], [-1.224, -7.598, 6.669], [-1.224, -4.56, 6.669], [-1.224, -1.522, 6.669], [5.287, -7.598, 6.669], [3.258, -6.079, 8.052], [-3.253, -9.117, 8.052], [-3.253, -6.079, 8.052], [-3.253, -3.04, 8.052], [3.258, -9.117, 8.052], [0.001, -12.153, 8.766], [0.001, -9.115, 8.766], [0.001, -6.077, 8.766], [0.001, -3.039, 8.766], [-6.511, -6.077, 8.766], [0.0, -10.634, 10.04], [0.0, -7.596, 10.04], [0.0, -4.557, 10.04], [0.0, -1.519, 10.04], [0.0, -13.672, 10.04], [3.256, -6.076, 10.04], [-3.256, -9.115, 10.04], [-3.256, -6.076, 10.04], [-3.256, -3.038, 10.04], [3.256, -9.115, 10.04], [-1.971, -10.634, 10.04], [-1.971, -7.596, 10.04], [-1.971, -4.557, 10.04], [4.54, -10.634, 10.04], [4.54, -7.596, 10.04], [1.971, -4.557, 10.04], [-4.54, -7.596, 10.04], [-4.54, -4.557, 10.04], [1.971, -10.634, 10.04], [1.971, -7.596, 10.04], [-0.002, -12.149, 11.324], [-0.003, -9.108, 11.327], [-0.001, -6.073, 11.331], [0.0, -3.044, 11.331], [0.001, -0.002, 11.325], [3.239, -6.065, 12.019], [-3.26, -9.113, 12.013], [-3.24, -6.077, 12.014], [-3.247, -3.038, 12.014], [3.247, -9.106, 12.014], [-3.253, -10.623, 13.382], [-3.258, -7.597, 13.37], [-3.262, -4.557, 13.364], [3.25, -10.626, 13.358], [3.256, -7.583, 13.368], [-0.003, -12.148, 13.283], [-0.002, -9.11, 13.282], [-0.0, -6.071, 13.283], [-0.004, -3.03, 13.288], [-6.515, -6.07, 13.284], [1.243, -4.553, 13.402], [-5.267, -7.592, 13.356], [1.249, -13.665, 13.33], [1.252, -10.627, 13.338], [1.249, -7.588, 13.374], [-1.248, -10.628, 13.354], [-1.246, -7.585, 13.385], [-1.252, -4.553, 13.395], [-1.26, -1.515, 13.34], [5.255, -7.591, 13.332], [3.285, -6.07, 14.566], [-3.238, -9.104, 14.556], [-3.298, -6.074, 14.553], [-3.284, -3.031, 14.554], [3.257, -9.108, 14.557], [4.402, -17.727, 17.19], [3.814, -21.07, 17.149], [2.342, -15.479, 17.019], [1.536, -19.02, 17.135], [0.828, -22.469, 17.025], [6.817, -19.601, 16.861], [-0.091, -13.616, 16.784], [-0.554, -16.818, 16.809], [-1.303, -20.286, 17.151], [3.378, -24.242, 17.115], [2.915, -12.186, 17.072], [5.049, -19.688, 19.848], [4.457, -23.001, 19.896], [2.614, -17.831, 19.961], [2.014, -21.162, 19.908], [1.415, -24.443, 19.819], [0.855, -12.517, 19.729], [0.278, -15.79, 19.715], [-0.301, -19.067, 19.85], [5.622, -16.332, 19.843], [-2.678, -17.198, 19.919], [3.184, -14.502, 19.965], [5.336, -19.168, 22.818], [4.744, -22.482, 22.818], [2.968, -17.234, 22.818], [2.377, -20.549, 22.818], [1.785, -23.863, 22.818], [1.193, -11.987, 22.818], [0.601, -15.301, 22.818], [0.009, -18.615, 22.818], [-0.583, -21.93, 22.818], [-2.359, -16.682, 22.818], [-2.951, -19.996, 22.818], [3.445, -19.136, 25.518], [2.854, -22.45, 25.518], [1.078, -17.202, 25.518], [0.486, -20.517, 25.518], [-0.106, -23.831, 25.518], [5.813, -21.069, 25.518], [-1.29, -15.269, 25.518], [-1.882, -18.583, 25.518], [4.037, -15.821, 25.518], [2.262, -25.764, 25.518], [1.67, -13.888, 25.518]]}, "run_times": ["search of a film's placings with PET-MAD (134 atoms): 79 s on 16 vCPUs (Intel Xeon).", "r²SCAN+rVV10 relaxation of a slab, 5 runs (44 to 134 atoms): 31 to 387 s each on 16 vCPUs (AMD EPYC, Intel Xeon).", "r²SCAN+rVV10 levels of a slab (134 atoms): 75 s on 16 vCPUs (AMD EPYC)."]}